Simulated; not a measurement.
{"material": "amorphous P₂Zn₂O₇ on 4H-SiC", "family": "amorphous insulators on GaN and silicon carbide", "design": {"channel": "4H-SiC", "host": "P", "guest": "Zn", "share": 0.5, "nitrogen": 0}, "what": "one periodic stack of amorphous P₂Zn₂O₇ and 4H-SiC(0001), with two interfaces", "formula": "Zn20C120H24O82P20Si120", "method": "Quenched from the melt with the learned potential PET-MAD, and partly relaxed in r²SCAN with the channel's inner planes held. The barriers use this stack's line-up, HSE06 edges for the channel, and dielectric-dependent PBE0 edges for the vibrating glass. The channel is two mirrored halves, whose backs are capped with hydrogen and face each other across a gap.", "check_against_measurements": {"summary": "Barriers for holes were compared with 18 photoemission values from three groups, mostly of simple oxides on GaN. A change of insulator within one group's values was 0.63 eV off, against 1.03 eV for predicting no change, but among the metal oxides alone it was hardly better than predicting no change. Barriers for electrons failed the same check (1.6 eV off, no better than no change), and oxynitrides, the interface's own dipole and the other properties are unchecked.", "properties": {"barrier for holes": {"bar": "missed, with an error in a change of 0.63 eV, where 0.5 was allowed and predicting no change gives 1.03", "least_change_taken_as_resolved": "0.65 eV"}}, "failed": {"barrier for electrons": "an error in a change of 1.63 eV, against a bar of 0.50 and 1.60 for predicting no change"}}, "known_limit": "Against 12 measured cases on GaN and SiC, ten of this method's conduction edges were within about 0.8 eV, as often high as low. MgO's was about 3 eV too low, and that of an oxide of Al and Ti 1.5 eV too high. So a change in the barrier for electrons between insulators was no better than predicting none.", "caveats": ["By our own rule, a cell is partly crystallised if its cations' strongest Bragg peak is over half a perfect crystal's. Glassy ones have 0.15 to 0.4 of it, and some lie between.", "The hybrid's gaps of these glasses can miss those of real films by about 2 eV either way. Silica's is 9.9 eV against a measured 8.9 (Afanas'ev and Stesmans, 2000), and MgO's barriers on GaN are 2.3 eV for holes and 0.1 for electrons, against a measured 1.2 and 2.8 (Supardan and colleagues, 2019)."], "quench_ps": 13.8, "partly_crystallised": false, "strongest_bragg_peak_of_the_cations": 0.255, "barriers_ev": {"electrons": 1.629, "holes": 2.796}, "r2scan_gap_at_one_k_point_ev": 2.837, "largest_force_left_ev_angstrom": 0.066, "structure_from_learned_potential": {"lattice_angstrom": [[9.228, 5.328, 0.0], [-9.228, 5.328, 0.0], [0.0, 0.0, 47.774]], "sites_fractional": [["Si", 0.0021, 0.5055, 0.5749], ["Si", 0.1701, 0.8382, 0.5736], ["Si", 0.0059, 0.0085, 0.5715], ["Si", 0.1661, 0.335, 0.5708], ["Si", 0.3342, 0.6709, 0.5748], ["Si", 0.3381, 0.1718, 0.574], ["Si", 0.496, 0.4968, 0.5727], ["Si", 0.6683, 0.8305, 0.5735], ["Si", 0.5017, 0.0014, 0.5755], ["Si", 0.6687, 0.3398, 0.5758], ["Si", 0.8357, 0.6738, 0.5729], ["Si", 0.8373, 0.1697, 0.5731], ["C", 0.1691, 0.6705, 0.5608], ["C", 0.3372, 0.0036, 0.5607], ["C", 0.1712, 0.1717, 0.5591], ["C", 0.3317, 0.5033, 0.5604], ["C", 0.5032, 0.8352, 0.5616], ["C", 0.5025, 0.3353, 0.5599], ["C", 0.6661, 0.6656, 0.5602], ["C", 0.8336, 0.0006, 0.5604], ["C", 0.6695, 0.17, 0.5625], ["C", 0.8359, 0.506, 0.5613], ["C", 0.0028, 0.8392, 0.5604], ["C", 0.9999, 0.3369, 0.5601], ["Si", 0.1672, 0.6673, 0.5213], ["Si", 0.3344, 0.0007, 0.5213], ["Si", 0.168, 0.1675, 0.5202], ["Si", 0.3327, 0.5007, 0.5207], ["Si", 0.5002, 0.8337, 0.5214], ["Si", 0.5007, 0.3334, 0.521], ["Si", 0.6665, 0.666, 0.5207], ["Si", 0.8327, 0.9998, 0.5207], ["Si", 0.6668, 0.1673, 0.5218], ["Si", 0.8335, 0.5011, 0.5215], ["Si", 0.0007, 0.8342, 0.5207], ["Si", 0.9996, 0.3343, 0.5207], ["C", 0.1667, 0.5, 0.5079], ["C", 0.3333, 0.8333, 0.5079], ["C", 0.1667, 1.0, 0.5079], ["C", 0.3333, 0.3333, 0.5079], ["C", 0.5, 0.6667, 0.5079], ["C", 0.5, 0.1667, 0.5079], ["C", 0.6667, 0.5, 0.5079], ["C", 0.8333, 0.8333, 0.5079], ["C", 0.6667, 1.0, 0.5079], ["C", 0.8333, 0.3333, 0.5079], ["C", 0.0, 0.6667, 0.5079], ["C", 0.0, 0.1667, 0.5079], ["Si", 0.1667, 0.5, 0.4682], ["Si", 0.3333, 0.8333, 0.4682], ["Si", 0.1667, 1.0, 0.4682], ["Si", 0.3333, 0.3333, 0.4682], ["Si", 0.5, 0.6667, 0.4682], ["Si", 0.5, 0.1667, 0.4682], ["Si", 0.6667, 0.5, 0.4682], ["Si", 0.8333, 0.8333, 0.4682], ["Si", 0.6667, 1.0, 0.4682], ["Si", 0.8333, 0.3333, 0.4682], ["Si", 0.0, 0.6667, 0.4682], ["Si", 0.0, 0.1667, 0.4682], ["C", 0.1667, 0.6667, 0.455], ["C", 0.3333, 0.0, 0.455], ["C", 0.1667, 0.1667, 0.455], ["C", 0.3333, 0.5, 0.455], ["C", 0.5, 0.8333, 0.455], ["C", 0.5, 0.3333, 0.455], ["C", 0.6667, 0.6667, 0.455], ["C", 0.8333, 0.0, 0.455], ["C", 0.6667, 0.1667, 0.455], ["C", 0.8333, 0.5, 0.455], ["C", 0.0, 0.8333, 0.455], ["C", 0.0, 0.3333, 0.455], ["Si", 0.1667, 0.6667, 0.4155], ["Si", 0.3333, 0.0, 0.4155], ["Si", 0.1667, 0.1667, 0.4155], ["Si", 0.3333, 0.5, 0.4155], ["Si", 0.5, 0.8333, 0.4155], ["Si", 0.5, 0.3333, 0.4155], ["Si", 0.6667, 0.6667, 0.4155], ["Si", 0.8333, 0.0, 0.4155], ["Si", 0.6667, 0.1667, 0.4155], ["Si", 0.8333, 0.5, 0.4155], ["Si", 0.0, 0.8333, 0.4155], ["Si", 0.0, 0.3333, 0.4155], ["C", 1.0, 0.5, 0.4024], ["C", 0.1667, 0.8333, 0.4024], ["C", 0.0, 0.0, 0.4024], ["C", 0.1667, 0.3333, 0.4024], ["C", 0.3333, 0.6667, 0.4024], ["C", 0.3333, 0.1667, 0.4024], ["C", 0.5, 0.5, 0.4024], ["C", 0.6667, 0.8333, 0.4024], ["C", 0.5, 1.0, 0.4024], ["C", 0.6667, 0.3333, 0.4024], ["C", 0.8333, 0.6667, 0.4024], ["C", 0.8333, 0.1667, 0.4024], ["Si", 1.0, 0.5, 0.3628], ["Si", 0.1667, 0.8333, 0.3628], ["Si", 0.0, 0.0, 0.3628], ["Si", 0.1667, 0.3333, 0.3628], ["Si", 0.3333, 0.6667, 0.3628], ["Si", 0.3333, 0.1667, 0.3628], ["Si", 0.5, 0.5, 0.3628], ["Si", 0.6667, 0.8333, 0.3628], ["Si", 0.5, 1.0, 0.3628], ["Si", 0.6667, 0.3333, 0.3628], ["Si", 0.8333, 0.6667, 0.3628], ["Si", 0.8333, 0.1667, 0.3628], ["C", 0.1667, 0.6667, 0.3496], ["C", 0.3333, 0.0, 0.3496], ["C", 0.1667, 0.1667, 0.3496], ["C", 0.3333, 0.5, 0.3496], ["C", 0.5, 0.8333, 0.3496], ["C", 0.5, 0.3333, 0.3496], ["C", 0.6667, 0.6667, 0.3496], ["C", 0.8333, 0.0, 0.3496], ["C", 0.6667, 0.1667, 0.3496], ["C", 0.8333, 0.5, 0.3496], ["C", 0.0, 0.8333, 0.3496], ["C", 0.0, 0.3333, 0.3496], ["H", 0.1667, 0.6667, 0.3272], ["H", 0.3333, 0.0, 0.3272], ["H", 0.1667, 0.1667, 0.3272], ["H", 0.3333, 0.5, 0.3272], ["H", 0.5, 0.8333, 0.3272], ["H", 0.5, 0.3333, 0.3272], ["H", 0.6667, 0.6667, 0.3272], ["H", 0.8333, 0.0, 0.3272], ["H", 0.6667, 0.1667, 0.3272], ["H", 0.8333, 0.5, 0.3272], ["H", 0.0, 0.8333, 0.3272], ["H", 0.0, 0.3333, 0.3272], ["Si", 0.0036, 0.5048, 0.0001], ["Si", 0.1607, 0.8388, 0.0017], ["Si", 0.9959, 0.0001, 0.0026], ["Si", 0.1625, 0.3312, 0.9997], ["Si", 0.3298, 0.667, 0.0004], ["Si", 0.3344, 0.1683, 0.9991], ["Si", 0.4971, 0.5007, 0.9993], ["Si", 0.6657, 0.8304, 0.9997], ["Si", 0.496, 0.9989, 0.9988], ["Si", 0.6679, 0.3391, 0.9991], ["Si", 0.8333, 0.6707, 0.0027], ["Si", 0.8266, 0.1636, 0.9984], ["C", 0.1657, 0.6718, 0.0132], ["C", 0.3315, 0.0008, 0.0128], ["C", 0.1662, 0.1679, 0.0127], ["C", 0.3281, 0.4993, 0.0128], ["C", 0.4979, 0.833, 0.0124], ["C", 0.5, 0.3347, 0.0128], ["C", 0.6644, 0.665, 0.0137], ["C", 0.8303, 0.0011, 0.0135], ["C", 0.6628, 0.1681, 0.012], ["C", 0.8358, 0.5027, 0.0128], ["C", 0.9976, 0.836, 0.0159], ["C", 0.9966, 0.3333, 0.0119], ["Si", 0.1666, 0.6677, 0.053], ["Si", 0.3335, 0.0004, 0.0526], ["Si", 0.1671, 0.1674, 0.0527], ["Si", 0.3323, 0.4997, 0.0525], ["Si", 0.4997, 0.8334, 0.0523], ["Si", 0.5003, 0.3334, 0.0523], ["Si", 0.666, 0.6663, 0.0529], ["Si", 0.8324, 0.0002, 0.0528], ["Si", 0.6657, 0.1668, 0.052], ["Si", 0.8336, 0.4999, 0.0528], ["Si", 0.9997, 0.8338, 0.0542], ["Si", 0.9992, 0.333, 0.0523], ["C", 0.1667, 0.5, 0.0658], ["C", 0.3333, 0.8333, 0.0658], ["C", 0.1667, 1.0, 0.0658], ["C", 0.3333, 0.3333, 0.0658], ["C", 0.5, 0.6667, 0.0658], ["C", 0.5, 0.1667, 0.0658], ["C", 0.6667, 0.5, 0.0658], ["C", 0.8333, 0.8333, 0.0658], ["C", 0.6667, 1.0, 0.0658], ["C", 0.8333, 0.3333, 0.0658], ["C", 0.0, 0.6667, 0.0658], ["C", 0.0, 0.1667, 0.0658], ["Si", 0.1667, 0.5, 0.1054], ["Si", 0.3333, 0.8333, 0.1054], ["Si", 0.1667, 1.0, 0.1054], ["Si", 0.3333, 0.3333, 0.1054], ["Si", 0.5, 0.6667, 0.1054], ["Si", 0.5, 0.1667, 0.1054], ["Si", 0.6667, 0.5, 0.1054], ["Si", 0.8333, 0.8333, 0.1054], ["Si", 0.6667, 1.0, 0.1054], ["Si", 0.8333, 0.3333, 0.1054], ["Si", 0.0, 0.6667, 0.1054], ["Si", 0.0, 0.1667, 0.1054], ["C", 0.1667, 0.6667, 0.1186], ["C", 0.3333, 0.0, 0.1186], ["C", 0.1667, 0.1667, 0.1186], ["C", 0.3333, 0.5, 0.1186], ["C", 0.5, 0.8333, 0.1186], ["C", 0.5, 0.3333, 0.1186], ["C", 0.6667, 0.6667, 0.1186], ["C", 0.8333, 0.0, 0.1186], ["C", 0.6667, 0.1667, 0.1186], ["C", 0.8333, 0.5, 0.1186], ["C", 0.0, 0.8333, 0.1186], ["C", 0.0, 0.3333, 0.1186], ["Si", 0.1667, 0.6667, 0.1581], ["Si", 0.3333, 0.0, 0.1581], ["Si", 0.1667, 0.1667, 0.1581], ["Si", 0.3333, 0.5, 0.1581], ["Si", 0.5, 0.8333, 0.1581], ["Si", 0.5, 0.3333, 0.1581], ["Si", 0.6667, 0.6667, 0.1581], ["Si", 0.8333, 0.0, 0.1581], ["Si", 0.6667, 0.1667, 0.1581], ["Si", 0.8333, 0.5, 0.1581], ["Si", 0.0, 0.8333, 0.1581], ["Si", 0.0, 0.3333, 0.1581], ["C", 1.0, 0.5, 0.1712], ["C", 0.1667, 0.8333, 0.1712], ["C", 0.0, 0.0, 0.1712], ["C", 0.1667, 0.3333, 0.1712], ["C", 0.3333, 0.6667, 0.1712], ["C", 0.3333, 0.1667, 0.1712], ["C", 0.5, 0.5, 0.1712], ["C", 0.6667, 0.8333, 0.1712], ["C", 0.5, 1.0, 0.1712], ["C", 0.6667, 0.3333, 0.1712], ["C", 0.8333, 0.6667, 0.1712], ["C", 0.8333, 0.1667, 0.1712], ["Si", 1.0, 0.5, 0.2108], ["Si", 0.1667, 0.8333, 0.2108], ["Si", 0.0, 0.0, 0.2108], ["Si", 0.1667, 0.3333, 0.2108], ["Si", 0.3333, 0.6667, 0.2108], ["Si", 0.3333, 0.1667, 0.2108], ["Si", 0.5, 0.5, 0.2108], ["Si", 0.6667, 0.8333, 0.2108], ["Si", 0.5, 1.0, 0.2108], ["Si", 0.6667, 0.3333, 0.2108], ["Si", 0.8333, 0.6667, 0.2108], ["Si", 0.8333, 0.1667, 0.2108], ["C", 0.1667, 0.6667, 0.224], ["C", 0.3333, 0.0, 0.224], ["C", 0.1667, 0.1667, 0.224], ["C", 0.3333, 0.5, 0.224], ["C", 0.5, 0.8333, 0.224], ["C", 0.5, 0.3333, 0.224], ["C", 0.6667, 0.6667, 0.224], ["C", 0.8333, 0.0, 0.224], ["C", 0.6667, 0.1667, 0.224], ["C", 0.8333, 0.5, 0.224], ["C", 0.0, 0.8333, 0.224], ["C", 0.0, 0.3333, 0.224], ["H", 0.1667, 0.6667, 0.2464], ["H", 0.3333, 0.0, 0.2464], ["H", 0.1667, 0.1667, 0.2464], ["H", 0.3333, 0.5, 0.2464], ["H", 0.5, 0.8333, 0.2464], ["H", 0.5, 0.3333, 0.2464], ["H", 0.6667, 0.6667, 0.2464], ["H", 0.8333, 0.0, 0.2464], ["H", 0.6667, 0.1667, 0.2464], ["H", 0.8333, 0.5, 0.2464], ["H", 0.0, 0.8333, 0.2464], ["H", 0.0, 0.3333, 0.2464], ["O", 0.0051, 0.5079, 0.6084], ["O", 0.9499, 0.4018, 0.6919], ["O", 0.817, 0.3851, 0.9192], ["O", 0.4042, 0.3895, 0.766], ["O", 0.8127, 0.1477, 0.9651], ["O", 0.5095, 0.7892, 0.7188], ["P", 0.9434, 0.6221, 0.7615], ["O", 0.8624, 0.6988, 0.9684], ["O", 0.2642, 0.1834, 0.7986], ["O", 0.9917, 0.9768, 0.9679], ["P", 0.9447, 0.7815, 0.8537], ["O", 0.5207, 0.2545, 0.7834], ["Zn", 0.0378, 0.6685, 0.629], ["O", 0.546, 0.8005, 0.667], ["O", 0.0563, 0.7319, 0.6662], ["P", 0.2946, 0.4431, 0.7672], ["P", 0.8341, 0.2698, 0.7075], ["O", 0.6767, 0.8136, 0.6085], ["P", 0.1521, 0.3299, 0.9321], ["Zn", 0.0673, 0.5883, 0.707], ["Zn", 0.3859, 0.8971, 0.842], ["O", 0.4745, 0.3623, 0.6665], ["O", 0.3092, 0.1285, 0.7499], ["O", 0.6629, 0.6271, 0.6456], ["O", 0.4911, 0.9925, 0.8093], ["O", 0.6692, 0.3489, 0.609], ["O", 0.528, 0.5862, 0.697], ["O", 0.0213, 0.1798, 0.6507], ["O", 0.6533, 0.7439, 0.7556], ["P", 0.002, 0.2022, 0.7515], ["O", 0.3052, 0.024, 0.8526], ["O", 0.0317, 0.5229, 0.9653], ["O", 0.3357, 0.1757, 0.6077], ["O", 0.9619, 0.8361, 0.9245], ["O", 0.1449, 0.3109, 0.9644], ["O", 0.0772, 0.8335, 0.8746], ["Zn", 0.6247, 0.9371, 0.9452], ["P", 0.1997, 0.8517, 0.6796], ["P", 0.6499, 0.9357, 0.8872], ["O", 0.3194, 0.3371, 0.7068], ["O", 0.337, 0.1651, 0.9654], ["O", 0.3137, 0.4802, 0.6652], ["P", 0.1698, 0.6072, 0.9456], ["O", 0.9919, 0.0721, 0.7363], ["Zn", 0.0027, 0.1488, 0.879], ["O", 0.2048, 0.7248, 0.8298], ["O", 0.4884, 0.8435, 0.7692], ["O", 0.5398, 0.2638, 0.9231], ["P", 0.5173, 0.7458, 0.75], ["Zn", 0.3266, 0.4983, 0.6265], ["O", 0.942, 0.7476, 0.7466], ["P", 0.586, 0.7524, 0.6932], ["Zn", 0.5759, 0.4182, 0.6317], ["Zn", 0.6859, 0.2945, 0.7602], ["O", 0.7978, 0.4994, 0.7704], ["O", 0.2313, 0.7775, 0.7037], ["P", 0.6898, 0.3913, 0.9316], ["O", 0.2735, 0.324, 0.9182], ["P", 0.0557, 0.6339, 0.8184], ["O", 0.7872, 0.1292, 0.6919], ["O", 0.2503, 0.4632, 0.7955], ["P", 0.4024, 0.4315, 0.6822], ["Zn", 0.4428, 0.8321, 0.6363], ["O", 0.7481, 0.8369, 0.6999], ["P", 0.0122, 0.1753, 0.6198], ["Zn", 0.8274, 0.2198, 0.9281], ["Zn", 0.3993, 0.0617, 0.9385], ["Zn", 0.2584, 0.138, 0.7128], ["Zn", 0.858, 0.0209, 0.6729], ["O", 0.3044, 0.6564, 0.9656], ["O", 0.155, 0.0987, 0.8771], ["O", 0.6888, 0.5289, 0.9251], ["O", 0.0374, 0.6983, 0.7901], ["O", 0.6918, 0.3674, 0.965], ["O", 0.1672, 0.8425, 0.6075], ["O", 0.7944, 0.0128, 0.8702], ["O", 0.8725, 0.1705, 0.6081], ["O", 0.0314, 0.1887, 0.8389], ["O", 0.4879, 0.9891, 0.9645], ["P", 0.5987, 0.9852, 0.7903], ["O", 0.4746, 0.4858, 0.6061], ["O", 0.6606, 0.0484, 0.9103], ["O", 0.1755, 0.7157, 0.9267], ["O", 0.0354, 0.5714, 0.7464], ["O", 0.6799, 0.1109, 0.771], ["O", 0.9136, 0.2604, 0.7364], ["O", 0.3391, 0.6691, 0.6094], ["O", 0.1827, 0.9815, 0.688], ["O", 0.7118, 0.2854, 0.7195], ["O", 0.8453, 0.7082, 0.608], ["O", 0.1676, 0.4825, 0.9269], ["Zn", 0.8508, 0.0117, 0.8282], ["O", 0.9739, 0.9042, 0.8332], ["P", 0.9876, 0.8398, 0.9549], ["O", 0.9414, 0.6499, 0.8383], ["Zn", 0.3288, 0.0206, 0.6262], ["O", 0.1311, 0.849, 0.9669], ["O", 0.373, 0.5922, 0.751], ["O", 0.1474, 0.3172, 0.6069], ["O", 0.643, 0.8133, 0.9057], ["O", 0.164, 0.3423, 0.7478], ["Zn", 0.8495, 0.8528, 0.7374], ["P", 0.2144, 0.9943, 0.8792], ["P", 0.3734, 0.2237, 0.7753], ["O", 0.861, 0.8854, 0.6463], ["O", 0.9954, 0.4732, 0.8172], ["O", 0.5196, 0.89, 0.869], ["O", 0.4848, 0.4995, 0.9665], ["O", 0.0175, 0.0453, 0.606], ["O", 0.4925, 0.9902, 0.6095], ["P", 0.7594, 0.7581, 0.6289], ["O", 0.3274, 0.9079, 0.6578], ["O", 0.8065, 0.7248, 0.8694], ["Zn", 0.1664, 0.1057, 0.832], ["O", 0.6679, 0.8212, 0.9666], ["Zn", 0.7562, 0.7163, 0.9088], ["Zn", 0.0591, 0.3367, 0.8126], ["Zn", 0.428, 0.3474, 0.9416], ["O", 0.6913, 0.931, 0.8044], ["O", 0.9731, 0.1857, 0.7823], ["O", 0.284, 0.9942, 0.9061], ["O", 0.009, 0.223, 0.9172]]}, "structure_after_r2scan": {"lattice_angstrom": [[9.228, 5.328, 0.0], [-9.228, 5.328, 0.0], [0.0, 0.0, 47.774]], "sites_fractional": [["Si", 0.0015, 0.5013, 0.5745], ["Si", 0.1691, 0.8348, 0.5735], ["Si", 0.0047, 0.005, 0.5714], ["Si", 0.1648, 0.3312, 0.571], ["Si", 0.334, 0.6674, 0.5749], ["Si", 0.3379, 0.1679, 0.5743], ["Si", 0.4946, 0.4932, 0.5726], ["Si", 0.6685, 0.8274, 0.5736], ["Si", 0.502, 0.9975, 0.5754], ["Si", 0.6684, 0.3361, 0.5754], ["Si", 0.8347, 0.6695, 0.5725], ["Si", 0.8363, 0.1667, 0.573], ["C", 0.1689, 0.6676, 0.5608], ["C", 0.3369, 0.0003, 0.5608], ["C", 0.1711, 0.1685, 0.5594], ["C", 0.3305, 0.5, 0.5605], ["C", 0.5032, 0.8318, 0.5617], ["C", 0.5018, 0.3322, 0.5599], ["C", 0.6651, 0.6625, 0.5602], ["C", 0.8327, 0.9975, 0.5604], ["C", 0.6688, 0.1667, 0.5623], ["C", 0.8356, 0.5027, 0.561], ["C", 0.0019, 0.8361, 0.5604], ["C", 0.9994, 0.3334, 0.5599], ["Si", 0.1673, 0.6669, 0.5213], ["Si", 0.3344, 0.0002, 0.5214], ["Si", 0.1681, 0.1671, 0.5204], ["Si", 0.3323, 0.5001, 0.5208], ["Si", 0.5003, 0.833, 0.5215], ["Si", 0.5005, 0.3328, 0.521], ["Si", 0.6662, 0.6654, 0.5208], ["Si", 0.8325, 0.9992, 0.5208], ["Si", 0.6667, 0.1666, 0.5218], ["Si", 0.8335, 0.5005, 0.5214], ["Si", 0.0006, 0.8339, 0.5207], ["Si", 0.9996, 0.3338, 0.5206], ["C", 0.1667, 0.5, 0.5079], ["C", 0.3333, 0.8333, 0.5079], ["C", 0.1667, 1.0, 0.5079], ["C", 0.3333, 0.3333, 0.5079], ["C", 0.5, 0.6667, 0.5079], ["C", 0.5, 0.1667, 0.5079], ["C", 0.6667, 0.5, 0.5079], ["C", 0.8333, 0.8333, 0.5079], ["C", 0.6667, 1.0, 0.5079], ["C", 0.8333, 0.3333, 0.5079], ["C", 0.0, 0.6667, 0.5079], ["C", 0.0, 0.1667, 0.5079], ["Si", 0.1667, 0.5, 0.4682], ["Si", 0.3333, 0.8333, 0.4682], ["Si", 0.1667, 1.0, 0.4682], ["Si", 0.3333, 0.3333, 0.4682], ["Si", 0.5, 0.6667, 0.4682], ["Si", 0.5, 0.1667, 0.4682], ["Si", 0.6667, 0.5, 0.4682], ["Si", 0.8333, 0.8333, 0.4682], ["Si", 0.6667, 1.0, 0.4682], ["Si", 0.8333, 0.3333, 0.4682], ["Si", 0.0, 0.6667, 0.4682], ["Si", 0.0, 0.1667, 0.4682], ["C", 0.1667, 0.6667, 0.455], ["C", 0.3333, 0.0, 0.455], ["C", 0.1667, 0.1667, 0.455], ["C", 0.3333, 0.5, 0.455], ["C", 0.5, 0.8333, 0.455], ["C", 0.5, 0.3333, 0.455], ["C", 0.6667, 0.6667, 0.455], ["C", 0.8333, 0.0, 0.455], ["C", 0.6667, 0.1667, 0.455], ["C", 0.8333, 0.5, 0.455], ["C", 0.0, 0.8333, 0.455], ["C", 0.0, 0.3333, 0.455], ["Si", 0.1667, 0.6667, 0.4155], ["Si", 0.3333, 0.0, 0.4155], ["Si", 0.1667, 0.1667, 0.4155], ["Si", 0.3333, 0.5, 0.4155], ["Si", 0.5, 0.8333, 0.4155], ["Si", 0.5, 0.3333, 0.4155], ["Si", 0.6667, 0.6667, 0.4155], ["Si", 0.8333, 0.0, 0.4155], ["Si", 0.6667, 0.1667, 0.4155], ["Si", 0.8333, 0.5, 0.4155], ["Si", 0.0, 0.8333, 0.4155], ["Si", 0.0, 0.3333, 0.4155], ["C", 1.0, 0.5, 0.4024], ["C", 0.1667, 0.8333, 0.4024], ["C", 0.0, 0.0, 0.4024], ["C", 0.1667, 0.3333, 0.4024], ["C", 0.3333, 0.6667, 0.4024], ["C", 0.3333, 0.1667, 0.4024], ["C", 0.5, 0.5, 0.4024], ["C", 0.6667, 0.8333, 0.4024], ["C", 0.5, 1.0, 0.4024], ["C", 0.6667, 0.3333, 0.4024], ["C", 0.8333, 0.6667, 0.4024], ["C", 0.8333, 0.1667, 0.4024], ["Si", 1.0, 0.5, 0.3628], ["Si", 0.1667, 0.8333, 0.3628], ["Si", 0.0, 0.0, 0.3628], ["Si", 0.1667, 0.3333, 0.3628], ["Si", 0.3333, 0.6667, 0.3628], ["Si", 0.3333, 0.1667, 0.3628], ["Si", 0.5, 0.5, 0.3628], ["Si", 0.6667, 0.8333, 0.3628], ["Si", 0.5, 1.0, 0.3628], ["Si", 0.6667, 0.3333, 0.3628], ["Si", 0.8333, 0.6667, 0.3628], ["Si", 0.8333, 0.1667, 0.3628], ["C", 0.1667, 0.6667, 0.3496], ["C", 0.3333, 0.0, 0.3496], ["C", 0.1667, 0.1667, 0.3496], ["C", 0.3333, 0.5, 0.3496], ["C", 0.5, 0.8333, 0.3496], ["C", 0.5, 0.3333, 0.3496], ["C", 0.6667, 0.6667, 0.3496], ["C", 0.8333, 0.0, 0.3496], ["C", 0.6667, 0.1667, 0.3496], ["C", 0.8333, 0.5, 0.3496], ["C", 0.0, 0.8333, 0.3496], ["C", 0.0, 0.3333, 0.3496], ["H", 0.1667, 0.6667, 0.3272], ["H", 0.3333, 0.0, 0.3272], ["H", 0.1667, 0.1667, 0.3272], ["H", 0.3333, 0.5, 0.3272], ["H", 0.5, 0.8333, 0.3272], ["H", 0.5, 0.3333, 0.3272], ["H", 0.6667, 0.6667, 0.3272], ["H", 0.8333, 0.0, 0.3272], ["H", 0.6667, 0.1667, 0.3272], ["H", 0.8333, 0.5, 0.3272], ["H", 0.0, 0.8333, 0.3272], ["H", 0.0, 0.3333, 0.3272], ["Si", 0.002, 0.5013, 0.0005], ["Si", 0.1607, 0.8364, 0.0019], ["Si", 0.9953, 0.9978, 0.0023], ["Si", 0.1632, 0.3292, 0.9997], ["Si", 0.3283, 0.6644, 0.0001], ["Si", 0.3336, 0.1657, 0.9989], ["Si", 0.4978, 0.4991, 0.9992], ["Si", 0.6647, 0.8277, 0.9996], ["Si", 0.4957, 0.9969, 0.9991], ["Si", 0.6676, 0.3355, 0.9993], ["Si", 0.8326, 0.6682, 0.0026], ["Si", 0.8271, 0.1616, 0.9985], ["C", 0.1649, 0.6694, 0.0132], ["C", 0.331, 0.999, 0.0128], ["C", 0.1657, 0.1657, 0.0126], ["C", 0.3285, 0.4978, 0.0125], ["C", 0.4968, 0.8304, 0.0124], ["C", 0.4998, 0.3325, 0.0125], ["C", 0.6644, 0.6633, 0.0137], ["C", 0.83, 0.9989, 0.0134], ["C", 0.6632, 0.166, 0.0121], ["C", 0.8346, 0.5002, 0.0128], ["C", 0.9972, 0.8339, 0.0158], ["C", 0.9971, 0.331, 0.0119], ["Si", 0.1666, 0.6674, 0.0529], ["Si", 0.3334, 0.0001, 0.0526], ["Si", 0.1669, 0.1669, 0.0525], ["Si", 0.3324, 0.4995, 0.0523], ["Si", 0.4993, 0.8327, 0.0522], ["Si", 0.5002, 0.3329, 0.0522], ["Si", 0.666, 0.666, 0.0528], ["Si", 0.8325, 0.9998, 0.0527], ["Si", 0.6657, 0.1664, 0.0521], ["Si", 0.8334, 0.4996, 0.0527], ["Si", 0.9995, 0.8335, 0.0541], ["Si", 0.9992, 0.3325, 0.0522], ["C", 0.1667, 0.5, 0.0658], ["C", 0.3333, 0.8333, 0.0658], ["C", 0.1667, 1.0, 0.0658], ["C", 0.3333, 0.3333, 0.0658], ["C", 0.5, 0.6667, 0.0658], ["C", 0.5, 0.1667, 0.0658], ["C", 0.6667, 0.5, 0.0658], ["C", 0.8333, 0.8333, 0.0658], ["C", 0.6667, 1.0, 0.0658], ["C", 0.8333, 0.3333, 0.0658], ["C", 0.0, 0.6667, 0.0658], ["C", 0.0, 0.1667, 0.0658], ["Si", 0.1667, 0.5, 0.1054], ["Si", 0.3333, 0.8333, 0.1054], ["Si", 0.1667, 1.0, 0.1054], ["Si", 0.3333, 0.3333, 0.1054], ["Si", 0.5, 0.6667, 0.1054], ["Si", 0.5, 0.1667, 0.1054], ["Si", 0.6667, 0.5, 0.1054], ["Si", 0.8333, 0.8333, 0.1054], ["Si", 0.6667, 1.0, 0.1054], ["Si", 0.8333, 0.3333, 0.1054], ["Si", 0.0, 0.6667, 0.1054], ["Si", 0.0, 0.1667, 0.1054], ["C", 0.1667, 0.6667, 0.1186], ["C", 0.3333, 0.0, 0.1186], ["C", 0.1667, 0.1667, 0.1186], ["C", 0.3333, 0.5, 0.1186], ["C", 0.5, 0.8333, 0.1186], ["C", 0.5, 0.3333, 0.1186], ["C", 0.6667, 0.6667, 0.1186], ["C", 0.8333, 0.0, 0.1186], ["C", 0.6667, 0.1667, 0.1186], ["C", 0.8333, 0.5, 0.1186], ["C", 0.0, 0.8333, 0.1186], ["C", 0.0, 0.3333, 0.1186], ["Si", 0.1667, 0.6667, 0.1581], ["Si", 0.3333, 0.0, 0.1581], ["Si", 0.1667, 0.1667, 0.1581], ["Si", 0.3333, 0.5, 0.1581], ["Si", 0.5, 0.8333, 0.1581], ["Si", 0.5, 0.3333, 0.1581], ["Si", 0.6667, 0.6667, 0.1581], ["Si", 0.8333, 0.0, 0.1581], ["Si", 0.6667, 0.1667, 0.1581], ["Si", 0.8333, 0.5, 0.1581], ["Si", 0.0, 0.8333, 0.1581], ["Si", 0.0, 0.3333, 0.1581], ["C", 1.0, 0.5, 0.1712], ["C", 0.1667, 0.8333, 0.1712], ["C", 0.0, 0.0, 0.1712], ["C", 0.1667, 0.3333, 0.1712], ["C", 0.3333, 0.6667, 0.1712], ["C", 0.3333, 0.1667, 0.1712], ["C", 0.5, 0.5, 0.1712], ["C", 0.6667, 0.8333, 0.1712], ["C", 0.5, 1.0, 0.1712], ["C", 0.6667, 0.3333, 0.1712], ["C", 0.8333, 0.6667, 0.1712], ["C", 0.8333, 0.1667, 0.1712], ["Si", 1.0, 0.5, 0.2108], ["Si", 0.1667, 0.8333, 0.2108], ["Si", 0.0, 0.0, 0.2108], ["Si", 0.1667, 0.3333, 0.2108], ["Si", 0.3333, 0.6667, 0.2108], ["Si", 0.3333, 0.1667, 0.2108], ["Si", 0.5, 0.5, 0.2108], ["Si", 0.6667, 0.8333, 0.2108], ["Si", 0.5, 1.0, 0.2108], ["Si", 0.6667, 0.3333, 0.2108], ["Si", 0.8333, 0.6667, 0.2108], ["Si", 0.8333, 0.1667, 0.2108], ["C", 0.1667, 0.6667, 0.224], ["C", 0.3333, 0.0, 0.224], ["C", 0.1667, 0.1667, 0.224], ["C", 0.3333, 0.5, 0.224], ["C", 0.5, 0.8333, 0.224], ["C", 0.5, 0.3333, 0.224], ["C", 0.6667, 0.6667, 0.224], ["C", 0.8333, 0.0, 0.224], ["C", 0.6667, 0.1667, 0.224], ["C", 0.8333, 0.5, 0.224], ["C", 0.0, 0.8333, 0.224], ["C", 0.0, 0.3333, 0.224], ["H", 0.1667, 0.6667, 0.2464], ["H", 0.3333, 0.0, 0.2464], ["H", 0.1667, 0.1667, 0.2464], ["H", 0.3333, 0.5, 0.2464], ["H", 0.5, 0.8333, 0.2464], ["H", 0.5, 0.3333, 0.2464], ["H", 0.6667, 0.6667, 0.2464], ["H", 0.8333, 0.0, 0.2464], ["H", 0.6667, 0.1667, 0.2464], ["H", 0.8333, 0.5, 0.2464], ["H", 0.0, 0.8333, 0.2464], ["H", 0.0, 0.3333, 0.2464], ["O", 0.0047, 0.4992, 0.608], ["O", 0.9704, 0.3707, 0.695], ["O", 0.815, 0.3688, 0.919], ["O", 0.4253, 0.3552, 0.7668], ["O", 0.8135, 0.1446, 0.965], ["O", 0.5127, 0.7554, 0.7218], ["P", 0.9629, 0.5886, 0.7641], ["O", 0.8628, 0.695, 0.9682], ["O", 0.2686, 0.1293, 0.7941], ["O", 0.9901, 0.9723, 0.9675], ["P", 0.961, 0.7531, 0.855], ["O", 0.5389, 0.2211, 0.7863], ["Zn", 0.0428, 0.6607, 0.6284], ["O", 0.5482, 0.7851, 0.6696], ["O", 0.0626, 0.7164, 0.6658], ["P", 0.3094, 0.4, 0.7695], ["P", 0.854, 0.2426, 0.7113], ["O", 0.6778, 0.8083, 0.6089], ["P", 0.158, 0.3278, 0.932], ["Zn", 0.0886, 0.5596, 0.7083], ["Zn", 0.4, 0.8861, 0.8436], ["O", 0.4697, 0.3402, 0.6655], ["O", 0.3595, 0.1099, 0.7467], ["O", 0.6572, 0.6149, 0.6451], ["O", 0.504, 0.9617, 0.8098], ["O", 0.6702, 0.3424, 0.6086], ["O", 0.5257, 0.56, 0.6966], ["O", 0.0138, 0.1683, 0.6506], ["O", 0.6551, 0.6953, 0.7567], ["P", 0.0072, 0.1628, 0.7563], ["O", 0.3044, 0.0096, 0.8528], ["O", 0.0263, 0.514, 0.9656], ["O", 0.3386, 0.1688, 0.6081], ["O", 0.9675, 0.831, 0.9244], ["O", 0.1498, 0.309, 0.9643], ["O", 0.093, 0.8075, 0.876], ["Zn", 0.6306, 0.9447, 0.9473], ["P", 0.2065, 0.8292, 0.6795], ["P", 0.6655, 0.9186, 0.8872], ["O", 0.3163, 0.312, 0.7061], ["O", 0.3352, 0.1611, 0.965], ["O", 0.3102, 0.4597, 0.6653], ["P", 0.1618, 0.5981, 0.9457], ["O", 0.9847, 0.0261, 0.7425], ["Zn", 0.0205, 0.1172, 0.8812], ["O", 0.2257, 0.7067, 0.8325], ["O", 0.494, 0.7943, 0.773], ["O", 0.5387, 0.2521, 0.9232], ["P", 0.521, 0.7017, 0.7521], ["Zn", 0.3236, 0.4906, 0.6267], ["O", 0.9452, 0.7065, 0.7499], ["P", 0.5889, 0.7282, 0.6945], ["Zn", 0.5681, 0.4029, 0.6306], ["Zn", 0.7038, 0.2558, 0.7635], ["O", 0.8253, 0.4589, 0.7743], ["O", 0.2419, 0.7487, 0.7017], ["P", 0.6899, 0.3769, 0.9318], ["O", 0.2857, 0.3347, 0.9181], ["P", 0.0784, 0.6092, 0.8211], ["O", 0.8028, 0.0994, 0.6966], ["O", 0.2734, 0.422, 0.7984], ["P", 0.3988, 0.4093, 0.6818], ["Zn", 0.4545, 0.8259, 0.6365], ["O", 0.7501, 0.805, 0.7014], ["P", 0.0077, 0.1686, 0.6198], ["Zn", 0.839, 0.2112, 0.9271], ["Zn", 0.3916, 0.0525, 0.9391], ["Zn", 0.2877, 0.1229, 0.7118], ["Zn", 0.8629, 0.9985, 0.6735], ["O", 0.2986, 0.6506, 0.9651], ["O", 0.1654, 0.0669, 0.8879], ["O", 0.6912, 0.5154, 0.9251], ["O", 0.0606, 0.6689, 0.7921], ["O", 0.6921, 0.3566, 0.965], ["O", 0.1657, 0.8376, 0.6074], ["O", 0.8133, 0.995, 0.8707], ["O", 0.8697, 0.1658, 0.6079], ["O", 0.062, 0.1551, 0.8408], ["O", 0.4875, 0.9868, 0.9648], ["P", 0.6085, 0.9447, 0.7917], ["O", 0.4702, 0.4777, 0.606], ["O", 0.6795, 0.0315, 0.9103], ["O", 0.1601, 0.7024, 0.9267], ["O", 0.0606, 0.5499, 0.7478], ["O", 0.6848, 0.0615, 0.7703], ["O", 0.9347, 0.2354, 0.7403], ["O", 0.3401, 0.6636, 0.6097], ["O", 0.1906, 0.9559, 0.6903], ["O", 0.7337, 0.2627, 0.7228], ["O", 0.842, 0.698, 0.6076], ["O", 0.1583, 0.4732, 0.9268], ["Zn", 0.8691, 0.9833, 0.8298], ["O", 0.9907, 0.8742, 0.8341], ["P", 0.9886, 0.836, 0.955], ["O", 0.9597, 0.6213, 0.84], ["Zn", 0.3313, 0.0102, 0.6259], ["O", 0.1328, 0.8473, 0.9669], ["O", 0.3768, 0.5472, 0.7524], ["O", 0.1439, 0.311, 0.6072], ["O", 0.649, 0.7884, 0.9034], ["O", 0.1764, 0.2888, 0.752], ["Zn", 0.8515, 0.8101, 0.7394], ["P", 0.2263, 0.9697, 0.8817], ["P", 0.3969, 0.1886, 0.7744], ["O", 0.8632, 0.8693, 0.6465], ["O", 0.0262, 0.4501, 0.8204], ["O", 0.5404, 0.8837, 0.8682], ["O", 0.4902, 0.4985, 0.9662], ["O", 0.0137, 0.0394, 0.606], ["O", 0.4945, 0.9829, 0.6096], ["P", 0.7572, 0.7459, 0.6287], ["O", 0.3332, 0.8942, 0.6574], ["O", 0.821, 0.6961, 0.8699], ["Zn", 0.1858, 0.0716, 0.8297], ["O", 0.6654, 0.817, 0.9664], ["Zn", 0.7662, 0.7014, 0.9086], ["Zn", 0.0839, 0.3095, 0.817], ["Zn", 0.4355, 0.3464, 0.9415], ["O", 0.7052, 0.8984, 0.8066], ["O", 0.9789, 0.1576, 0.7871], ["O", 0.321, 0.9625, 0.9039], ["O", 0.0187, 0.2125, 0.9173]]}, "definitions": "The barrier for holes is the channel's valence edge less the insulator's, and that for electrons is the insulator's conduction edge less the channel's. By our own rule, the glass's valence edge passes over one filled level for every 20 anions, which in oxides usually puts it 0.2 to 0.7 eV under the highest, and with nitrogen can put it further. Its conduction edge passes over up to as many empty levels that are spread over fewer than ten atoms.", "run_times": ["r²SCAN and HSE06 on the channel's crystal (8 atoms): 8 s on 16 vCPUs (Intel Xeon).", "melt, quench and vibrations of the glass with PET-MAD, 6 runs (121 atoms): 2,062 to 3,114 s each on 4 vCPUs (AMD EPYC).", "r²SCAN relaxation of the glass in the DFT code, 6 runs (121 atoms): 176 to 872 s each on 16 vCPUs (AMD EPYC, Intel Xeon).", "levels of the glass in the DFT code, once with HSE06 and twice with dielectric-dependent PBE0, 6 runs (121 atoms): 403 to 931 s each on 16 vCPUs (AMD EPYC, Intel Xeon).", "melt and quench of the insulator on the channel with PET-MAD, 10 runs (290 atoms): 1,083 to 2,043 s each on 16 vCPUs (AMD EPYC, Intel Xeon).", "r²SCAN relaxation of the stack in the DFT code, 10 runs (386 atoms): 323 to 937 s each on 16 vCPUs (Intel Xeon)."]}